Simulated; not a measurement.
{"material": "GaSe on Mo₀.₂₅W₀.₇₅S₂", "family": "stacked monolayers of unlike semiconductors", "design": {"first": "Mo0.25W0.75S2", "second": "GaSe"}, "what": "The band offsets of one monolayer on another. The barrier for an electron is the second sheet's conduction edge less the first's, and for a hole the first's valence edge less the second's. Where a sheet's two faces are of different elements, the one named last faces the other sheet. A polar sheet's free structure may be given either way up. No sheet's stability was tested. Structures are Cartesian, in Å.", "method": "Each free sheet is relaxed in r²SCAN+rVV10 within its structure type, after a rough relaxation in PBEsol. Its band edges against the vacuum are HSE06's, with r²SCAN's shift by spin–orbit coupling. A slightly strained common cell, relaxed in r²SCAN+rVV10, adds the dipole that joining makes. It stands for a twisted or incommensurate stack, on which the spacing and binding depend. The sheets' mixing of states and screening of each other are left out, as are excitons, and an alloy is one ordered cell. All is in VASP, without spin polarisation.", "check_against_measurements": {"summary": "No barrier for electrons was scored against a measurement in this family. Five between dichalcogenides of Mo, W or Pt were missed by 0.07 eV on average (Baranowski 2017, Li 2021, Catanzaro 2023, Zhao 2024, Zhang 2025). The one that was found for another sheet, from MoS₂ into BN, is converted from two measurements for holes that disagree (Xing 2020, Huberich 2026), and the calculation is 1.3 eV under their mean. The barrier for holes failed its check, mostly through doubtful measurements that it missed by up to 2.8 eV, as from WSe₂ into SnS₂ (Zribi 2019). It was 0.4 to 0.5 eV too small into BN from three dichalcogenides (Ulstrup 2019, Sushko 2020, Magorrian 2022), and 0.4 too large from MoSe₂ into PbI₂ (Xiao 2020). From WS₂ into GaS it is 0.97 eV, against 0.58 for stoichiometric GaS and 0.92 for a sulphur-poor film (Lu 2021). The least change below is a guess from those misses. No binding energy was checked.", "properties": {"barrier for electrons": {"bar": "unchecked", "least_change_taken_as_resolved": "0.6 eV"}}, "failed": {"barrier for holes": "an error in a change of 1.12 eV, against a bar of 0.35 and 1.07 for predicting no change, mostly through three doubtful measurements among nine"}}, "caution": "Some of these results are doubtful; see the notes after them.", "first": {"name": "Mo0.25W0.75S2", "formula": "MoW3S8", "structure_type": "trigonal prisms, with the metals ordered in a 2×2 cell", "edges_against_the_facing_vacuum_eV": {"r2SCAN": {"valence": -5.96, "conduction": -4.065}, "HSE06": {"valence": -6.17, "conduction": -3.912}, "HSE06_with_spin_orbit_shift": {"valence": -5.996, "conduction": -3.948}}, "edges_in_this_cell's_zone": ["K", "K"], "gap_eV": 2.048, "least_direct_gap_eV": 2.048, "vacuum_rise_from_far_to_facing_side_eV": -0.0, "before_relaxing": {"symbols": ["S", "Mo", "S", "S", "W", "S", "S", "W", "S", "S", "W", "S"], "cell": [[6.3142, 0.0, 0.0], [-3.1571, 5.468258, 0.0], [0.0, 0.0, 17.153204]], "positions": [[-0.0, 1.822753, 7.0], [0.0, 0.0, 8.576602], [-0.0, 1.822753, 10.153204], [-1.57855, 4.556881, 7.0], [-1.57855, 2.734129, 8.576602], [-1.57855, 4.556881, 10.153204], [3.1571, 1.822753, 7.0], [3.1571, 0.0, 8.576602], [3.1571, 1.822753, 10.153204], [1.57855, 4.556881, 7.0], [1.57855, 2.734129, 8.576602], [1.57855, 4.556881, 10.153204]]}, "relaxed": {"symbols": ["S", "Mo", "S", "S", "W", "S", "S", "W", "S", "S", "W", "S"], "cell": [[6.348721, 0.0, 0.0], [-3.17436, 5.498154, 0.0], [0.0, 0.0, 17.122658]], "positions": [[-0.0, 1.835131, 7.0], [-0.0, 0.0, 8.561329], [-0.0, 1.835131, 10.122658], [-1.58509, 4.580588, 7.0], [-1.58176, 2.752206, 8.561329], [-1.58509, 4.580588, 10.122658], [3.17436, 1.832718, 7.002283], [-0.0, 5.491895, 8.561329], [3.17436, 1.832718, 10.120376], [1.58509, 4.580588, 7.0], [1.58176, 2.752206, 8.561329], [1.58509, 4.580588, 10.122658]]}}, "second": {"name": "GaSe", "formula": "GaSe", "structure_type": "like GaSe, with pairs of bonded cations", "edges_against_the_facing_vacuum_eV": {"r2SCAN": {"valence": -6.069, "conduction": -3.491}, "HSE06": {"valence": -6.356, "conduction": -3.353}, "HSE06_with_spin_orbit_shift": {"valence": -6.333, "conduction": -3.35}}, "edges_in_this_cell's_zone": ["0.28 Å⁻¹ from Γ", "Γ"], "gap_eV": 2.983, "least_direct_gap_eV": 3.05, "vacuum_rise_from_far_to_facing_side_eV": 0.0, "before_relaxing": {"symbols": ["Se", "Ga", "Ga", "Se"], "cell": [[3.7268, 0.0, 0.0], [-1.8634, 3.227503, 0.0], [0.0, 0.0, 18.655148]], "positions": [[0.0, 2.151669, 7.0], [0.0, 0.0, 8.107574], [0.0, 0.0, 10.547574], [0.0, 2.151669, 11.655148]]}, "relaxed": {"symbols": ["Se", "Ga", "Ga", "Se"], "cell": [[3.751026, 0.0, 0.0], [-1.875513, 3.248484, 0.0], [0.0, 0.0, 18.760122]], "positions": [[-0.0, 2.165656, 7.0], [-0.0, 0.0, 8.164081], [-0.0, 0.0, 10.596041], [-0.0, 2.165656, 11.760122]]}}, "alignment": "type I, with both carriers lowest in Mo₀.₂₅W₀.₇₅S₂", "barriers_from_first_into_second_eV": {"electron": 0.565, "hole": 0.37}, "stack": {"principal_strains": [[-0.0132, -0.0132], [0.0138, 0.0138]], "spacing_A": 3.486, "rigid_binding_meV_per_A2": 14.85, "rise_of_second_sheet_by_the_dipole_eV": -0.034, "before_relaxing": {"symbols": ["S", "Mo", "S", "S", "W", "S", "S", "W", "S", "S", "W", "S", "S", "Mo", "S", "S", "W", "S", "S", "W", "S", "S", "W", "S", "S", "Mo", "S", "S", "W", "S", "S", "W", "S", "S", "W", "S", "S", "Mo", "S", "S", "W", "S", "S", "W", "S", "S", "W", "S", "S", "Mo", "S", "S", "W", "S", "S", "W", "S", "S", "W", "S", "S", "Mo", "S", "S", "W", "S", "S", "W", "S", "S", "W", "S", "S", "Mo", "S", "S", "W", "S", "S", "W", "S", "S", "W", "S", "Se", "Ga", "Ga", "Se", "Se", "Ga", "Ga", "Se", "Se", "Ga", "Ga", "Se", "Se", "Ga", "Ga", "Se", "Se", "Ga", "Ga", "Se", "Se", "Ga", "Ga", "Se", "Se", "Ga", "Ga", "Se", "Se", "Ga", "Ga", "Se", "Se", "Ga", "Ga", "Se", "Se", "Ga", "Ga", "Se", "Se", "Ga", "Ga", "Se", "Se", "Ga", "Ga", "Se", "Se", "Ga", "Ga", "Se", "Se", "Ga", "Ga", "Se", "Se", "Ga", "Ga", "Se", "Se", "Ga", "Ga", "Se", "Se", "Ga", "Ga", "Se", "Se", "Ga", "Ga", "Se", "Se", "Ga", "Ga", "Se"], "cell": [[16.575246, 0.0, 0.0], [8.287623, 14.354585, 0.0], [0.0, 0.0, 25.22178]], "positions": [[15.392858, 10.935027, 7.0], [14.207353, 12.30393, 8.561329], [15.392858, 10.935027, 10.122658], [18.348826, 9.911049, 7.0], [17.165197, 11.272767, 8.561329], [18.348826, 9.911049, 10.122658], [13.023408, 8.886172, 7.002283], [17.755149, 8.207289, 8.561329], [13.023408, 8.886172, 10.120376], [15.984052, 7.863095, 7.0], [14.805391, 9.229115, 8.561329], [15.984052, 7.863095, 10.122658], [21.312589, 8.884372, 7.0], [20.127084, 10.253275, 8.561329], [21.312589, 8.884372, 10.122658], [7.693311, 7.860394, 7.0], [6.509682, 9.222112, 8.561329], [7.693311, 7.860394, 10.122658], [18.943138, 6.835517, 7.002283], [7.099634, 6.156634, 8.561329], [18.943138, 6.835517, 10.120376], [5.328537, 5.81244, 7.0], [4.149876, 7.17846, 8.561329], [5.328537, 5.81244, 10.122658], [10.657074, 6.833717, 7.0], [9.471569, 8.20262, 8.561329], [10.657074, 6.833717, 10.122658], [13.613042, 5.809739, 7.0], [12.429413, 7.171457, 8.561329], [13.613042, 5.809739, 10.122658], [8.287623, 4.784862, 7.002283], [13.019364, 4.105979, 8.561329], [8.287623, 4.784862, 10.120376], [11.248268, 3.761785, 7.0], [10.069607, 5.127805, 8.561329], [11.248268, 3.761785, 10.122658], [16.576805, 4.783062, 7.0], [15.3913, 6.151965, 8.561329], [16.576805, 4.783062, 10.122658], [2.957527, 3.759084, 7.0], [18.349143, 5.120802, 8.561329], [2.957527, 3.759084, 10.122658], [14.207354, 2.734207, 7.002283], [2.363849, 2.055324, 8.561329], [14.207354, 2.734207, 10.120376], [17.167998, 1.71113, 7.0], [15.989337, 3.07715, 8.561329], [17.167998, 1.71113, 10.122658], [5.92129, 2.732407, 7.0], [4.735784, 4.10131, 8.561329], [5.92129, 2.732407, 10.122658], [8.877257, 1.708429, 7.0], [7.693628, 3.070147, 8.561329], [8.877257, 1.708429, 10.122658], [3.551839, 0.683552, 7.002283], [8.28358, 0.004669, 8.561329], [3.551839, 0.683552, 10.120376], [14.800106, 14.01506, 7.0], [5.333822, 1.026495, 8.561329], [14.800106, 14.01506, 10.122658], [11.84102, 0.681752, 7.0], [10.655515, 2.050655, 8.561329], [11.84102, 0.681752, 10.122658], [23.084611, 14.012359, 7.0], [13.613359, 1.019492, 8.561329], [23.084611, 14.012359, 10.122658], [17.759192, 12.987482, 7.002283], [22.490933, 12.308599, 8.561329], [17.759192, 12.987482, 10.120376], [20.719837, 11.964405, 7.0], [19.541176, 13.330425, 8.561329], [20.719837, 11.964405, 10.122658], [9.473128, 12.985681, 7.0], [0.0, 0.0, 8.561329], [9.473128, 12.985681, 10.122658], [12.429096, 11.961704, 7.0], [11.245466, 13.323422, 8.561329], [12.429096, 11.961704, 10.122658], [7.103677, 10.936827, 7.002283], [11.835418, 10.257944, 8.561329], [7.103677, 10.936827, 10.120376], [10.064322, 9.91375, 7.0], [8.885661, 11.27977, 8.561329], [10.064322, 9.91375, 10.122658], [20.374771, 11.250732, 18.22178], [21.683343, 13.013576, 17.057699], [21.683343, 13.013576, 14.625739], [20.374771, 11.250732, 13.461658], [19.93858, 7.47321, 18.22178], [21.247152, 9.236053, 17.057699], [21.247152, 9.236053, 14.625739], [19.93858, 7.47321, 13.461658], [16.885246, 9.739723, 18.22178], [18.193818, 11.502567, 17.057699], [18.193818, 11.502567, 14.625739], [16.885246, 9.739723, 13.461658], [16.449055, 5.962201, 18.22178], [17.757627, 7.725045, 17.057699], [17.757627, 7.725045, 14.625739], [16.449055, 5.962201, 13.461658], [16.012864, 2.184679, 18.22178], [17.321436, 3.947522, 17.057699], [17.321436, 3.947522, 14.625739], [16.012864, 2.184679, 13.461658], [13.831911, 12.006236, 18.22178], [15.140483, 13.76908, 17.057699], [15.140483, 13.76908, 14.625739], [13.831911, 12.006236, 13.461658], [13.39572, 8.228714, 18.22178], [14.704292, 9.991558, 17.057699], [14.704292, 9.991558, 14.625739], [13.39572, 8.228714, 13.461658], [12.95953, 4.451192, 18.22178], [14.268102, 6.214036, 17.057699], [14.268102, 6.214036, 14.625739], [12.95953, 4.451192, 13.461658], [12.523339, 0.67367, 18.22178], [13.831911, 2.436513, 17.057699], [13.831911, 2.436513, 14.625739], [12.523339, 0.67367, 13.461658], [10.342386, 10.495228, 18.22178], [11.650958, 12.258071, 17.057699], [11.650958, 12.258071, 14.625739], [10.342386, 10.495228, 13.461658], [9.906195, 6.717705, 18.22178], [11.214767, 8.480549, 17.057699], [11.214767, 8.480549, 14.625739], [9.906195, 6.717705, 13.461658], [9.470004, 2.940183, 18.22178], [10.778576, 4.703027, 17.057699], [10.778576, 4.703027, 14.625739], [9.470004, 2.940183, 13.461658], [17.321436, 13.517245, 18.22178], [10.342386, 0.925504, 17.057699], [10.342386, 0.925504, 14.625739], [17.321436, 13.517245, 13.461658], [6.85286, 8.984219, 18.22178], [8.161432, 10.747062, 17.057699], [8.161432, 10.747062, 14.625739], [6.85286, 8.984219, 13.461658], [6.416669, 5.206696, 18.22178], [7.725241, 6.96954, 17.057699], [7.725241, 6.96954, 14.625739], [6.416669, 5.206696, 13.461658], [5.980479, 1.429174, 18.22178], [7.289051, 3.192018, 17.057699], [7.289051, 3.192018, 14.625739], [5.980479, 1.429174, 13.461658], [2.927144, 3.695687, 18.22178], [4.235716, 5.458531, 17.057699], [4.235716, 5.458531, 14.625739], [2.927144, 3.695687, 13.461658], [10.778576, 14.27275, 18.22178], [3.799525, 1.681009, 17.057699], [3.799525, 1.681009, 14.625739], [10.778576, 14.27275, 13.461658], [23.864296, 12.761741, 18.22178], [0.31, 0.17, 17.057699], [0.31, 0.17, 14.625739], [23.864296, 12.761741, 13.461658]]}, "relaxed": {"symbols": ["S", "Mo", "S", "S", "W", "S", "S", "W", "S", "S", "W", "S", "S", "Mo", "S", "S", "W", "S", "S", "W", "S", "S", "W", "S", "S", "Mo", "S", "S", "W", "S", "S", "W", "S", "S", "W", "S", "S", "Mo", "S", "S", "W", "S", "S", "W", "S", "S", "W", "S", "S", "Mo", "S", "S", "W", "S", "S", "W", "S", "S", "W", "S", "S", "Mo", "S", "S", "W", "S", "S", "W", "S", "S", "W", "S", "S", "Mo", "S", "S", "W", "S", "S", "W", "S", "S", "W", "S", "Se", "Ga", "Ga", "Se", "Se", "Ga", "Ga", "Se", "Se", "Ga", "Ga", "Se", "Se", "Ga", "Ga", "Se", "Se", "Ga", "Ga", "Se", "Se", "Ga", "Ga", "Se", "Se", "Ga", "Ga", "Se", "Se", "Ga", "Ga", "Se", "Se", "Ga", "Ga", "Se", "Se", "Ga", "Ga", "Se", "Se", "Ga", "Ga", "Se", "Se", "Ga", "Ga", "Se", "Se", "Ga", "Ga", "Se", "Se", "Ga", "Ga", "Se", "Se", "Ga", "Ga", "Se", "Se", "Ga", "Ga", "Se", "Se", "Ga", "Ga", "Se", "Se", "Ga", "Ga", "Se", "Se", "Ga", "Ga", "Se"], "cell": [[16.575246, 0.0, 0.0], [8.287623, 14.354585, 0.0], [0.0, 0.0, 25.368835]], "positions": [[15.390973, 10.934878, 7.008557], [14.206387, 12.303679, 8.58611], [15.392628, 10.936853, 10.162664], [18.34957, 9.910128, 7.007781], [17.165937, 11.271117, 8.581946], [18.354855, 9.912367, 10.160743], [13.024064, 8.887153, 7.005167], [17.754559, 8.207456, 8.58567], [13.018852, 8.892479, 10.147888], [15.984818, 7.862991, 7.009337], [14.804664, 9.230129, 8.583599], [15.981508, 7.862527, 10.163834], [21.31189, 8.884404, 7.00916], [20.128729, 10.254172, 8.582421], [21.311815, 8.887021, 10.164619], [7.692349, 7.860004, 7.007499], [6.510034, 9.221619, 8.586557], [7.6976, 7.857383, 10.160409], [18.943411, 6.837944, 7.008221], [7.099149, 6.155669, 8.585675], [18.937514, 6.830765, 10.155023], [5.327902, 5.816319, 7.006759], [4.14707, 7.179839, 8.58412], [5.321985, 5.812049, 10.158656], [10.659294, 6.831573, 7.003741], [9.471713, 8.200097, 8.576523], [10.662401, 6.836939, 10.150326], [13.6168, 5.810094, 7.007877], [12.432295, 7.173255, 8.578073], [13.615943, 5.813664, 10.161719], [8.287489, 4.784693, 7.012632], [13.020252, 4.106791, 8.586738], [8.289517, 4.785712, 10.162202], [11.249739, 3.760366, 7.008507], [10.070418, 5.127417, 8.583882], [11.247793, 3.760819, 10.162864], [16.572326, 4.781387, 7.006373], [15.39233, 6.151681, 8.584846], [16.578109, 4.777703, 10.158146], [2.959026, 3.757742, 7.0], [18.347672, 5.119817, 8.575809], [2.959467, 3.759851, 10.142659], [14.204664, 2.735643, 7.011282], [2.365375, 2.053961, 8.577201], [14.205947, 2.732838, 10.16234], [17.164965, 1.706232, 7.006992], [15.987959, 3.073939, 8.584085], [17.173587, 1.70894, 10.159006], [5.922098, 2.73316, 7.006895], [4.736144, 4.103261, 8.576911], [5.919265, 2.73835, 10.158822], [8.875266, 1.707683, 7.00741], [7.694152, 3.070774, 8.585836], [8.87806, 1.703751, 10.159817], [3.556049, 0.683501, 7.008664], [8.28394, 0.001795, 8.582101], [3.555168, 0.688189, 10.156979], [14.800678, 14.011927, 7.009024], [5.335851, 1.027136, 8.584602], [14.800775, 14.012805, 10.16443], [11.841387, 0.687269, 7.002655], [10.653271, 2.05155, 8.580984], [11.833326, 0.681784, 10.148567], [23.089222, 14.013779, 7.008279], [13.612437, 1.020996, 8.582463], [23.082891, 14.016421, 10.161501], [17.756438, 12.986628, 7.004719], [22.494141, 12.30931, 8.582505], [17.765248, 12.98324, 10.147006], [20.723923, 11.962064, 7.00347], [19.541579, 13.331079, 8.572452], [20.721463, 11.970109, 10.15047], [9.47159, 12.989528, 7.009511], [8.287799, 14.354288, 8.586514], [9.471861, 12.984468, 10.16372], [12.429983, 11.966291, 7.007527], [11.244959, 13.326149, 8.585296], [12.424504, 11.960932, 10.16083], [7.104207, 10.933795, 7.010533], [11.832831, 10.259371, 8.576118], [7.104567, 10.936572, 10.16095], [10.059991, 9.913607, 7.002177], [8.884373, 11.279465, 8.582771], [10.062005, 9.906342, 10.147927], [20.374476, 11.252051, 18.361036], [21.684714, 13.017652, 17.221408], [21.686523, 13.017446, 14.785538], [20.37132, 11.246443, 13.651128], [19.938191, 7.473035, 18.368835], [21.242234, 9.233757, 17.223496], [21.24231, 9.232518, 14.787978], [19.944352, 7.475289, 13.636664], [16.886367, 9.738085, 18.362224], [18.191353, 11.503363, 17.22271], [18.189696, 11.502084, 14.785675], [16.883345, 9.738531, 13.63782], [16.448654, 5.962308, 18.362713], [17.761983, 7.721808, 17.222024], [17.762516, 7.722419, 14.782846], [16.448726, 5.964946, 13.643825], [16.011704, 2.184082, 18.363256], [17.320817, 3.946217, 17.223332], [17.318231, 3.946743, 14.787164], [16.008449, 2.187014, 13.641851], [13.830524, 12.00523, 18.368207], [15.137562, 13.764574, 17.222754], [15.135107, 13.76554, 14.787807], [13.833097, 12.006035, 13.636799], [13.396437, 8.228755, 18.359981], [14.706466, 9.995786, 17.222041], [14.70783, 9.996658, 14.784688], [13.398322, 8.222395, 13.652156], [12.957565, 4.450952, 18.366877], [14.26541, 6.209703, 17.221726], [14.264844, 6.207325, 14.787075], [12.957807, 4.448182, 13.636633], [12.524106, 0.674212, 18.364649], [13.829513, 2.438566, 17.223313], [13.830569, 2.4396, 14.787125], [12.530017, 0.674084, 13.64726], [10.342587, 10.49632, 18.365605], [11.651338, 12.258286, 17.224201], [11.652846, 12.259608, 14.786372], [10.347164, 10.502372, 13.64753], [9.906286, 6.718107, 18.361402], [11.213937, 8.484284, 17.222645], [11.214264, 8.484485, 14.786083], [9.899908, 6.718965, 13.650094], [9.470927, 2.939493, 18.365553], [10.777762, 4.70185, 17.222435], [10.777825, 4.699929, 14.784739], [9.474255, 2.941934, 13.636897], [17.320765, 13.517743, 18.362697], [10.345529, 0.92614, 17.223162], [10.346306, 0.927782, 14.785194], [17.316449, 13.52349, 13.651293], [6.850948, 8.983809, 18.364103], [8.163539, 10.741727, 17.221905], [8.162955, 10.741966, 14.785226], [6.848296, 8.985769, 13.640614], [6.417797, 5.204832, 18.363672], [7.723634, 6.970034, 17.223017], [7.722541, 6.970788, 14.786535], [6.420078, 5.203863, 13.641394], [5.979364, 1.429184, 18.357806], [7.293943, 3.191582, 17.220641], [7.295219, 3.19079, 14.783201], [5.978932, 1.424799, 13.642875], [2.927974, 3.697201, 18.361705], [4.237534, 5.464019, 17.223487], [4.239614, 5.465619, 14.786031], [2.926775, 3.697058, 13.658577], [10.778188, 14.272538, 18.366543], [3.794123, 1.680181, 17.221801], [3.794479, 1.677303, 14.786422], [10.776691, 14.271225, 13.638181], [23.865399, 12.76095, 18.360283], [0.312661, 0.170926, 17.22206], [0.312414, 0.170745, 14.783566], [23.86707, 12.75825, 13.641537]]}}, "notes_on_the_results": {"warnings": ["One barrier is too near zero for this method to settle the type of alignment."]}, "run_times": ["r²SCAN+rVV10 relaxation of a free sheet in VASP, on 5×5 k-points (12 atoms): 1,694 s on 16 vCPUs (AMD EPYC).", "r²SCAN and HSE06 bands of a free sheet in VASP, on 6×6 k-points (12 atoms): 238 s on 60 vCPUs (Intel Xeon).", "r²SCAN bands of a free sheet with spin–orbit coupling in VASP, on 6×6 k-points (12 atoms): 165 s on 60 vCPUs (Intel Xeon).", "r²SCAN+rVV10 relaxation of a free sheet in VASP, on 9×9 k-points (4 atoms): 320 s on 16 vCPUs (AMD EPYC).", "r²SCAN and HSE06 bands of a free sheet in VASP, on 12×12 k-points (4 atoms): 232 s on 16 vCPUs (AMD EPYC).", "r²SCAN bands of a free sheet with spin–orbit coupling in VASP, on 24×24 k-points (4 atoms): 278 s on 16 vCPUs (AMD EPYC).", "r²SCAN+rVV10 search for the stack's spacing in VASP, on 2×2 k-points (160 atoms): 10,688 s on 60 vCPUs (AMD EPYC).", "r²SCAN+rVV10 relaxation of the stack in VASP, on 2×2 k-points, 2 runs (160 atoms): 6,221 to 12,047 s each on 60 vCPUs (AMD EPYC).", "r²SCAN+rVV10 energy and dipole of the stack in VASP, on 2×2 k-points (160 atoms): 5,066 s on 60 vCPUs (AMD EPYC).", "r²SCAN+rVV10 energy and dipole of the stack's lower sheet in VASP, on 2×2 k-points (84 atoms): 3,203 s on 60 vCPUs (AMD EPYC).", "r²SCAN+rVV10 energy and dipole of the stack's upper sheet in VASP, on 2×2 k-points (76 atoms): 2,508 s on 60 vCPUs (AMD EPYC)."]}